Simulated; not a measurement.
{"formula": "Ca2GeTe3", "space_group": "Immm", "property": "lattice thermal conductivity", "of": {"temperature_K": 300}, "method": {"name": "harmonic phonons by finite displacements in r²SCAN+rVV10", "program": "Our DFT code for the forces and phonopy 4.13 for the interpolation, with our own scripts for the force constants and sums", "known_error": "In our tests of r²SCAN, 11 of 136 crystals with a measured structure had an imaginary mode, and in 7 crystals whose lowest mode was at 20i to 73i cm⁻¹, VASP's lay within 9 cm⁻¹ of it."}, "notes": ["The values leave out spin–orbit coupling.", "The remaining notes are on the crystal's structure and ground state.", "The gap in r²SCAN+rVV10 is typically 20 to 30% too narrow, by our tests."], "caution": "Some of these results are doubtful; see the notes after them.", "structure": {"cell": {"a": 4.404, "b": 6.221, "c": 13.285}, "sites": [["Ca", "4i", 0, 0, 0.3322], ["Ge", "2a", 0, 0, 0], ["Te", "2d", 0.5, 0, 0.5], ["Te", "4j", 0.5, 0, 0.1579]], "relaxed_in": "r²SCAN+rVV10", "starting_structure": "a calculated one from the Alexandria database"}, "values": {"conductivity_W_per_m_K": null}, "ground_state": {"method": "r²SCAN+rVV10", "program": "our DFT code", "energy_above_hull_meV_per_atom": 71, "magnetic_order": "none"}, "notes_on_the_results": {"notes": ["No conductivity was calculated, since the Boltzmann equation needs every phonon to be real.", "There are imaginary modes at 3 of the 5 wavevectors that were calculated. The lowest calculated mode is 110i cm⁻¹ at Γ. It has 68% of its kinetic energy on Ge and 32% on Te, and moves the atoms mostly along b. Ge moves furthest. So the crystal would distort at 0 K, unless zero-point motion prevents it. Heat can make such a structure stable, which harmonic phonons can't show."]}, "run_times": {"this_property": ["Our DFT code, r²SCAN+rVV10 single point, 9 runs (6 atoms, 128 k-points): 19 to 37 s each on 4 vCPUs (Intel Xeon), summing to 4.6 min.", "Our DFT code, r²SCAN+rVV10 single point, 23 runs (12 atoms, 64 k-points): 7 to 35 s each on 16 vCPUs, summing to 6.5 min.", "Our DFT code, r²SCAN DFPT permittivity and Born charges with their ground state (6 atoms, 135 k-points, 540-point k-mesh for the density and further k-points of its own for the field's response): 52 s on 16 vCPUs (Intel Xeon).", "phonopy, phonon spectrum and thermal properties from given force constants (6 atoms): 2 s on 4 vCPUs (AMD EPYC).", "phonopy, phonon density of states from given force constants (6 atoms): 2 s on 4 vCPUs (AMD EPYC).", "Together these used 2.3 vCPU-hours."]}}